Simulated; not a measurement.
{"formula": "CaScAlSiO6", "space_group": "C2", "property": "second-order optical susceptibility", "method": {"name": "r²SCAN perturbation theory to third order, for the electrons at low frequency with the ions held", "program": "The DFT code, with our own scripts for the figures over directions", "known_error": "In our tests on 17 crystals with gaps over 1.5 eV in r²SCAN, a main entry was typically 15% from the one measured with infrared light and at worst 3 times it, in NaNO₂, and small entries were far rougher."}, "notes": ["The response has local fields but no excitons, and keeps r²SCAN's own gap, which is about 5.4 eV on its k-mesh, though a mesh can miss the band edges.", "d is half of χ⁽²⁾, in Voigt's notation with x along a, y along b and z normal to both. Symmetry, and Kleinman's at low frequency, gives the entries that aren't listed, and all change sign in the inverted crystal.", "A powder's d is Kurtz and Perry's root mean square over orientations, which ignores phase matching. The largest d is a size, without its sign.", "Miller's ratio is the powder's d over the cube of the mean linear susceptibility.", "The remaining notes are on the crystal's structure and ground state.", "The gap in r²SCAN is typically 20 to 30% too narrow, by our tests."], "values": {"powder_d_pm_per_V": 0.34, "largest_d_with_pump_and_harmonic_polarised_alike_pm_per_V": 0.6, "light_polarised_for_that_d": "at θ = 42° from z and φ = 71° from x", "d_pm_per_V": {"d23": -0.43, "d22": -0.23, "d14": -0.16, "d16": 0.05}, "refractive_indices_for_light_polarised": {"at θ = 77° from z and φ = 180° from x": 1.771, "along b": 1.782, "at θ = 13° from z and φ = 0° from x": 1.792}, "miller_ratio_pm_per_V": 0.033}, "structure": {"cell": {"a": 9.913, "b": 8.987, "c": 5.466, "beta": 106.07}, "sites": [["Ca", "2a", 0, 0, 0], ["Ca", "2b", 0, 0.3779, 0.5], ["Sc", "2a", 0, 0.5903, 0], ["Sc", "2b", 0, 0.7828, 0.5], ["Al", "4c", 0.2109, 0.094, 0.5172], ["Si", "4c", 0.2071, 0.2777, 0.0146], ["O", "4c", 0.1062, 0.5935, 0.3822], ["O", "4c", 0.121, 0.7755, 0.8963], ["O", "4c", 0.1291, 0.9283, 0.4081], ["O", "4c", 0.1386, 0.4386, 0.9254], ["O", "4c", 0.146, 0.1709, 0.7626], ["O", "4c", 0.1475, 0.2117, 0.2439]], "relaxed_in": "r²SCAN", "starting_structure": "a calculated one from the Alexandria database"}, "ground_state": {"method": "r²SCAN", "program": "dft", "energy_above_hull_meV_per_atom": 12, "magnetic_order": "none"}, "run_times": {"this_property": ["r²SCAN DFPT Raman tensors and χ⁽²⁾ with their ground state (20 atoms, 3×3×3 k-mesh, 36-point k-mesh for the density and further k-points of its own for the field's response): 46 s on 16 vCPUs (AMD EPYC)."]}}